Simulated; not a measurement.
{"formula": "Cd3BeTe4", "space_group": "I-42m", "property": "point defect", "of": {"defect": "Te vacancy"}, "method": {"name": "HSE06 supercell at one k-point, with the atoms held where r²SCAN+rVV10 left them after a search in PBEsol, and corrected for its size", "program": "VASP 6.6.1, with our DFT code for the band gap and the permittivities, and pydefect 0.10.1 for the correction", "known_error": "Seven anion vacancies' levels were 0.5 eV from measured ones on average."}, "notes": ["Charges from +2 to −4 were calculated, in a supercell of 48 atoms whose images lie 11.8 Å apart. There, at one mean-value k-point, away from Γ, VASP relaxed 20 defect structures with PBEsol, and then, with r²SCAN+rVV10, the best at each charge that the defect held. A relaxation stops, often at its first step in the second functional, once it is predicted to gain under 4 meV more in the first or 8 meV in the second, and that gain is counted. One that runs out of steps may have up to 50 meV left. The size correction (after Kumagai and Oba) uses a static permittivity of 10.1 to 10.4 by axis.", "Only the nearest neighbours are listed, so longer bonds may be left out.", "The remaining notes are on the crystal's structure and ground state.", "The gap in r²SCAN+rVV10 is typically 20 to 30% too narrow, by our tests.", "With spin–orbit coupling a gap in r²SCAN+rVV10 is usually too narrow, so it needn't be nearer the real one than the gap without."], "caution": "Some of these results are doubtful; see the notes after them.", "structure": {"cell": {"a": 6.305, "c": 12.496}, "sites": [["Cd", "2a", 0, 0, 0], ["Cd", "4d", 0, 0.5, 0.25], ["Be", "2b", 0, 0, 0.5], ["Te", "8i", 0.2248, 0.2248, 0.3857]], "relaxed_in": "r²SCAN+rVV10", "starting_structure": "a calculated one from the Alexandria database"}, "values": {"host_band_gap_eV": 2.07, "stable_charges": [2, 0, -2], "transition_levels": [{"charges": "+2/0", "above_valence_band_eV": 0.86, "below_conduction_band_eV": 1.21}, {"charges": "0/-2", "above_valence_band_eV": 1.85, "below_conduction_band_eV": 0.21}]}, "ground_state": {"method": "r²SCAN+rVV10", "program": "our DFT code", "energy_above_hull_meV_per_atom": 15, "magnetic_order": "none"}, "notes_on_the_results": {"notes": ["VASP then ran HSE06 on five of the defect's structures and on the perfect cell, with the atoms held. Those are the states that were stable in r²SCAN or might become so, and the hybrid hasn't tested any other charge. The valence-band top is the perfect cell's highest level, moved by r²SCAN's step from its k-point to the true top, and the gap of 2.1 eV is HSE06's by our DFT code. These values leave out spin–orbit coupling, which narrows the ground state's gap by 0.27 eV.", "As the Fermi level rises through the gap, the defect's charge goes from +2 to 0, then −2. (+2/0) lies 0.86 eV above the valence-band top and 1.21 eV below the conduction-band bottom. It takes more than one electron at once (negative U), and there the charge +1 lies 0.47 eV higher. (0/−2) lies 1.85 eV above the valence-band top and 0.21 eV below the conduction-band bottom. It takes more than one electron at once (negative U), and there the charge −1 lies 0.11 eV higher.", "Counting from the valence-band top, the study from r²SCAN+rVV10's energies, in the same gap, has (+2/0) at 0.59 eV; (0/−2) at 1.74 eV.", "At a charge of +2, its nearest Be (at first 2.46 Å away) moves about 0.65 Å outwards, and its 3 nearest Cd (at first 2.81 to 2.84 Å away) move about 0.6 Å outwards. At a charge of 0, its nearest Be (at first 2.46 Å away) moves about 0.65 Å outwards, and its 3 nearest Cd (at first 2.81 to 2.84 Å away) move about 0.7 Å inwards. At a charge of −2, one Cd atom nearby moves 1.9 Å towards the site, and then has 1 Be at 2.50 Å and 2 Cd at 3.15 to 3.39 Å, while one other Cd atom moves 1.1 Å towards the site.", "That near the conduction-band bottom, and at so high a charge, (0/−2) may not lie in the gap at all, given the error of the correction for the cell's size."]}, "run_times": {"this_property": ["Our DFT code, r²SCAN single point, 2 runs (8 atoms): 8 s (36 k-points) and 11 s (147 k-points) on 4 vCPUs (AMD EPYC).", "Our DFT code, r²SCAN single point with band energies, 2 runs (8 atoms, 36 k-points): 7 s (bands at 3 k-points) and 16 s (bands at 39 k-points) on 4 vCPUs (AMD EPYC).", "Our DFT code, HSE06 single point with band energies (8 atoms, 75 k-points, bands at 2 k-points): 69 s on 16 vCPUs (AMD EPYC).", "Our DFT code, r²SCAN single point with band energies (8 atoms, 75 k-points, bands at 4 k-points): 9 s on 4 vCPUs (AMD EPYC).", "Our DFT code, r²SCAN DFPT Γ-point phonons, permittivity and Born charges with their ground state (8 atoms, 75 k-points, 6×6×6 k-mesh for the density and further k-points of its own for the field's response): 51 s on 16 vCPUs (AMD EPYC).", "pydefect, finite-size charge corrections, 26 runs: 2 to 3 s each on 4 vCPUs (AMD EPYC), summing to 54 s.", "Its runs, timed or not, include those on the perfect crystal, and the semilocal search for the defect's structures."]}}